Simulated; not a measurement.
{"formula": "Co6Ge2Si", "space_group": "Amm2", "property": "phonon-limited electrical resistivity", "method": {"name": "Harmonic phonons and their coupling to each spin's electrons by linear response in PBEsol, without spin–orbit coupling, and then the Boltzmann equation with the spins held in the ground state's order, whose result our own script scales to the converged plasma energies", "program": "dft", "known_error": "It leaves out magnons and disorder of the spins, and in our tests it gave 0.24 to 0.79 times the measured resistivities of seven magnets that are ordered at 300 K, and Fe's current a polarisation of 21%, against 77% measured in a film (arXiv:2412.20531)."}, "notes": ["Ge and Si are ordered here on sites with like surroundings, over which a real sample may mix them at random. The resistivity is the ordered model's. Scattering by disorder is left out, and can far outweigh the phonons', so the disordered alloy's may be many times higher.", "The mesh of phonons stands for a supercell 11 Å wide.", "Magnons and disorder of the spins are left out. They add to the resistivity and mix the two spins' currents, the more so the nearer the ordering temperature is, which isn't calculated here.", "A magnet's phonons are interpolated plainly, with no correction from the mesh for the Fermi surface, which can put λ a fifth or more off.", "These numbers are for spins that are held in order, which can itself make directions differ. If the real crystal orders only below 300 K, or not at all, then at 300 K its current isn't polarised, and any disordered moments may scatter more than the phonons do.", "It's in PBEsol since we don't run r²SCAN's linear response on magnets.", "The remaining notes are on the crystal's structure and ground state.", "r²SCAN puts the magnetic metals Cr, Fe and Co too low in energy beside many of their compounds, so one that has been made can seem unstable, most of all where that element is among its competing phases.", "r²SCAN can give a metal moments that are too large, or that the real one lacks, and can choose the wrong order."], "caution": "Some of these results are doubtful; see the notes after them.", "structure": {"cell": {"a": 2.722, "b": 11.279, "c": 6.668}, "sites": [["Co", "2a", 0, 0, 0], ["Co", "2b", 0.5, 0, 0.3145], ["Co", "4d", 0, 0.1255, 0.5405], ["Co", "4e", 0.5, 0.1831, 0.8803], ["Ge", "4d", 0, 0.1796, 0.1881], ["Si", "2b", 0.5, 0, 0.7184]], "relaxed_in": "r²SCAN", "starting_structure": "a calculated one from the Open Quantum Materials Database"}, "values": {"resistivity_300K_microohm_cm": 120, "resistivity_by_axis_300K_microohm_cm": {"a": 81, "b": 180, "c": 160}, "current_weighted_mean_free_path_300K_nm": 1.6, "size_of_the_currents_spin_polarisation_percent": 0, "carriers_by_spin": {"each": {"plasma_energy_eV": 1.6, "states_at_fermi_level_per_eV_per_atom": 0.61, "electron_phonon_coupling_lambda": 0.57, "transport_electron_phonon_coupling": 0.57}}}, "ground_state": {"method": "r²SCAN", "program": "dft", "energy_above_hull_meV_per_atom": 99, "magnetic_order": "antiferromagnetic", "kind_of_order_is_decided_in_this_method": false}, "notes_on_the_results": {"notes": ["The values aren't for the structure given, but for the one to which it relaxes again in PBEsol, where its volume is 3.3% smaller, its cell's proportions change by 4% and its atoms move by up to 0.16 Å. The moments within its atoms' spheres are 36% below the ground state's.", "The resistivity that is given without an axis is the inverse of the conductivity's mean over directions, any mean free path is a mean too, and each plasma energy a root mean square. The mean free path is so short that a real crystal's resistivity would begin to saturate.", "The two spins conduct alike along every direction, so the current isn't polarised.", "Any mean free path isn't scaled to the converged plasma energies, and its convergence wasn't checked. With an eighth of the points on the mesh for the Fermi surface, the resistivity differs by up to 10%. For a spin that carries much of the current, the density of states on the mesh for the Fermi surface is 6% above the converged one, so λ is probably about as much too high. The phonons' own mesh wasn't refined. At q = (0, 0.5, 0), q = (0, 0.5, 0.5), q = (0.5, 0, 0), q = (0.5, 0, 0.5), q = (0.5, 0.5, 0) and q = (0.5, 0.5, 0.5) in the reciprocal axes of the cell that is given, where a distortion would double the magnetic cell, the phonons are merely interpolated, so an instability there could be missed.", "The remaining notes are on the crystal's structure and ground state.", "The crystal's relaxation began in space group P-62m with 9 atoms in the primitive cell, and didn't keep that symmetry.", "The magnetic order is undecided, since the lowest states are too close to rank with confidence."]}, "run_times": {"this_property": ["PBEsol single point (18 atoms, 42 k-points, spin-polarised): 21 s on 4 vCPUs (Intel Xeon).", "PBEsol single point (18 atoms, 468 k-points, spin-polarised): 37 s on 16 vCPUs (Intel Xeon).", "PBEsol relaxation (18 atoms, 198 k-points, spin-polarised, 8 steps): 23 s on 16 vCPUs (AMD EPYC).", "PBEsol DFPT electron–phonon coupling with its ground state and Boltzmann resistivity (18 atoms, 270 k-points, 10-point q-mesh, 5,120-point fine k- and q-mesh, spin-polarised): 11 h on 60 vCPUs (Intel Xeon).", "Together these used 635 vCPU-hours."]}}